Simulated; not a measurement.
{"formula": "Sr2Ir3O8", "space_group": "C2/m", "property": "relaxed structure and formation energy", "method": {"name": "r²SCAN", "program": "Our DFT code, and our DFT code for spin–orbit coupling, in r²SCAN's locally collinear form", "known_error": "On oxides and halides in our tests, it missed measured formation enthalpies by 0.07 eV per atom and volumes by 1% on average. Its competing phases and elements may have used any of our builds. Put on one zero, their energies agreed within 0.13 meV per atom in nine of ten, but about one magnetic run in fifty ended in another state."}, "notes": ["A learned potential took the relaxation's first steps, and DFT finished it. No distortion of lower symmetry was looked for, except any that an order of spins or orbitals brings, so the crystal may be unstable against one.", "The values with spin–orbit coupling rest on a further run, with no atom moved and the spins started along c. All the others leave it out. In our tests on six compounds, our DFT code and VASP differed by 0.01 eV per atom on average in the coupling's effect on the formation energy.", "The hull is built from a list of measured and predicted phases of these elements, in the same method. Most of those were relaxed by a learned potential and then loosely by DFT, which in a few left the potential's cell as it was.", "In our tests the cohesive energies of 22 transition metals missed by 0.4 eV per atom on average, and a compound carries its elements' errors in proportion.", "A label such as Ir1 counts that element's sites, in the structure's order.", "The formation energy is relative to fcc Sr (ferromagnetic in r²SCAN, unlike the real metal; the moments lower that metal by about 8 meV per Sr atom), fcc Ir and O₂ molecules.", "Our list of phases has no other structure of this formula, so none was compared.", "Its gap is called direct or indirect in the zone of the magnetic cell, which is twice as large as the crystal's primitive cell and folds its bands.", "The magnetic orders were compared without spin–orbit coupling, which is strong on Ir, and can change which is lowest.", "r²SCAN can choose the wrong magnetic order, or give one to a crystal that really has none."], "caution": "Some of these results are doubtful; see the notes after them.", "values": {"formation_energy_eV_per_atom": -1.611, "energy_above_hull_meV_per_atom": 27, "cohesive_energy_eV_per_atom": 5.28, "band_gap_eV": 0.23, "gap_is_direct": false, "least_direct_gap_eV": 0.34, "density_g_per_cm3": 8.02, "volume_Å3_per_atom": 14.01, "magnetic_order": "antiferromagnetic", "kind_of_order_is_decided_in_this_method": true, "net_moment_μB_per_formula_unit": 0.0, "formation_energy_with_spin_orbit_eV_per_atom": -1.64, "band_gap_with_spin_orbit_eV": 0.3, "dimensions_of_bonding": 3, "is_polar": false, "nearest_neighbours_Å": {"Ir–O": 1.98, "Sr–O": 2.43}, "neighbours": {"Sr": "6 O at 2.43 to 2.60 Å [SrO₆ trigonal prism]", "Ir1": "6 O (4 at 2.00 and 2 at 2.08 Å) [IrO₆ octahedron, angles 78 to 102°]", "Ir2": "6 O (2 at 1.98, 2 at 2.00 and 2 at 2.08 Å) [IrO₆ octahedron, angles 76 to 104°]", "O1": "3 Ir at 2.08 Å and 1 Sr at 2.52 Å", "O2": "2 Ir at 1.98 Å (104° apart) and 1 Sr at 2.43 Å", "O3": "2 Ir at 2.00 Å (104° apart) and 2 Sr at 2.44 and 2.60 Å"}, "shortest_distances_of_other_pairs_Å": {"Ir–Ir": 3.12, "Sr–Ir": 3.45, "Sr–Sr": 3.84}, "lowest_mixture_of_other_formulas": [{"formula": "SrIrO3", "space_group": "Cmcm", "share_of_atoms": 0.769, "formation_energy_eV_per_atom": -1.845, "structure_is_by_analogy": true}, {"formula": "IrO2", "space_group": "P4_2/mnm", "share_of_atoms": 0.231, "formation_energy_eV_per_atom": -0.949, "structure_is_from": "the Materials Project"}], "energy_above_that_mixture_meV_per_atom": 27}, "structure": {"cell": {"a": 11.358, "b": 6.361, "c": 5.391, "beta": 110.76}, "sites": [["Sr", "4i", 0.2801, 0, 0.8325], ["Ir", "2a", 0, 0, 0], ["Ir", "4h", 0, 0.2546, 0.5], ["O", "4i", 0.0918, 0, 0.4088], ["O", "4i", 0.4013, 0, 0.5409], ["O", "8j", 0.097, 0.2189, 0.8868]], "relaxed_in": "r²SCAN", "before_relaxation": {"source": "a calculated one from the Alexandria database", "space_group": "C2/m", "cell": {"a": 11.419, "b": 6.452, "c": 5.454, "beta": 111.01}, "sites": [["Sr", "4i", 0.2815, 0, 0.8338], ["Ir", "2a", 0, 0, 0], ["Ir", "4h", 0, 0.2544, 0.5], ["O", "4i", 0.0915, 0, 0.4093], ["O", "4i", 0.4018, 0, 0.5425], ["O", "8j", 0.0974, 0.2171, 0.8862]]}}, "notes_on_the_results": {"notes": ["Through its 6 O, Sr shares edges with 2 Sr and 3 Ir, and corners with 7 Ir. Through its 6 O, Ir1 shares edges with 2 Sr and 4 Ir, and corners with 6 Sr. Through its 6 O, Ir2 shares edges with 2 Sr and 4 Ir, and corners with 4 Sr.", "The relaxed crystal is itself among the listed phases, one from Alexandria.", "In its magnetic order, a distortion strains the crystal by up to 0.9% and shifts atoms by up to 0.04 Å, which is averaged out in the structure that is given. Before that averaging, Ir2 has 6 O at 1.95 to 2.08 Å.", "Spin–orbit coupling changes the gap by at most a third, and on average narrows the direct gaps by under a third of the least one, so the bands are taken not to be inverted by it.", "Without a U, the gap in r²SCAN of a compound with moments on an open d shell can be several times too narrow.", "The two runs' gaps are 0.30 eV with the coupling and 0.25 eV without it. The gap with the coupling is given as it stands, so its difference from the ground state's own gap includes the change of PAW data. With the coupling, single spins ended up to 84° from their starting order and axis, so its changes include that.", "With spin–orbit coupling, Ir's spin density can point many ways within each atom, and r²SCAN has no unique form for that. The run with it takes the locally collinear form, which follows the spin's direction at each point. The gap and Ir's spin can depend strongly on that choice, and on the code. The projected form, which is our DFT code's default and takes only the spin along one axis, tends to give narrower gaps, and the multicollinear form wider ones. None is known to be the most accurate. We haven't tested this form's energies or densities of states against another code."]}, "run_times": {"relaxation_and_ground_state": ["The learned potential PET-MAD, first guess at the structure, which DFT may not use (13 atoms): 13 s on 4 vCPUs (Intel Xeon).", "Our DFT code, r²SCAN single point, 2 runs (13 atoms): 10 s (147 k-points, light settings) and 15 s (60 k-points, spin-polarised) on 4 vCPUs.", "Our DFT code, r²SCAN single point, 20 runs (spin-polarised): from 6 s (13 atoms, 162 k-points, light settings) to 1.8 min (26 atoms, 256 k-points) on 16 vCPUs, summing to 6.5 min.", "Our DFT code, r²SCAN relaxation (13 atoms, 216 k-points, spin-polarised, 6 steps): 4 s on one H100 GPU.", "Our DFT code, r²SCAN relaxation, 2 runs (26 atoms, 60 k-points, spin-polarised, 7 steps): 31 to 41 s each on 16 vCPUs (AMD EPYC).", "Our DFT code, r²SCAN single point (13 atoms, 147 k-points, spin-polarised, light settings): 1.8 min on 16 vCPUs (AMD EPYC).", "Our DFT code, r²SCAN single point with band energies, 3 runs (26 atoms, 256 k-points, spin-polarised): from 47 s (bands at 30 k-points) to 95 s (bands at 195 k-points) on 16 vCPUs (AMD EPYC), summing to 3.4 min.", "Our DFT code, r²SCAN single point with band energies (26 atoms, 40 k-points, bands at 15 k-points, spin-polarised): 30 s on 16 vCPUs (Intel Xeon).", "Our DFT code, r²SCAN+SOC single point with band energies (26 atoms, 40 k-points, bands at 15 k-points, with a search for the band edges over many further k-points): 3.2 min on 16 vCPUs (Intel Xeon).", "Together these used 4.5 vCPU-hours and 4 s of an H100."]}}